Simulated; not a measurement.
{"formula": "CaY2Cu2AgIn3", "space_group": "Amm2", "property": "Bader charges", "method": {"name": "r²SCAN, with Bader's analysis of the density", "program": "our DFT code", "known_error": "In our tests on over 100 crystals, our DFT code's and VASP's mean charges of an element differed by 0.01 e in the median, and by about 0.3 e at most, in perchlorates, where our DFT code's match a calculation with all the electrons."}, "notes": ["A Bader charge is not an oxidation state: in a salt it's usually smaller, and in an alloy it also counts how the atoms share the space.", "Our own script averages the atoms' charges, and gives any maximum of the density on a bond between two like atoms of a non-metal or metalloid to those atoms.", "Electrons between the atoms, as in an electride, count as an atom's unless the density has a maximum there."], "values": {"mean_charges_e": {"Ca": 1.35, "Y": 1.61, "Cu": -1.12, "Ag": -0.88, "In": -0.48}, "mean_basin_volumes_Å3": {"Ca": 14.1, "Y": 16.9, "Cu": 23.6, "Ag": 22.9, "In": 26.8}}, "structure": {"cell": {"a": 3.9, "b": 13.301, "c": 7.647}, "sites": [["Ca", "2a", 0, 0, 0], ["Y", "4d", 0, 0.2041, 0.3879], ["Cu", "4e", 0.5, 0.17, 0.0953], ["Ag", "2a", 0, 0, 0.5932], ["In", "2b", 0.5, 0, 0.3236], ["In", "4e", 0.5, 0.135, 0.7281]], "relaxed_in": "r²SCAN", "starting_structure": "a calculated one from the Open Quantum Materials Database"}, "ground_state": {"method": "r²SCAN", "program": "our DFT code", "energy_above_hull_meV_per_atom": 50, "magnetic_order": "none"}, "run_times": {"this_property": ["Our DFT code, r²SCAN single point with Bader charges (9 atoms, 480 k-points): 65 s on 4 vCPUs (AMD EPYC)."]}}